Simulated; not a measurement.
{"formula": "Cr2SeSBr2", "space_group": "Pmm2", "property": "magnetic ground state among collinear orders", "method": {"name": "r²SCAN+rVV10", "program": "dft", "known_error": "On insulators without a U in our tests, it told rightly whether a magnet has a net moment or is an antiferromagnet in 124 of 135, missed measured ordered moments by 0.4 μB on average, and gave an order to 9 of 22 that really have none. Its competing phases and elements may have used any of our builds. Put on one zero, their energies agreed within 0.13 meV per atom in nine of ten, but about one magnetic run in fifty ended in another state."}, "notes": ["The moments are spins alone, and a site's is that within a sphere whose radius is about 0.4 of its atom's shortest bond.", "A label such as Cr1 counts that element's sites, in the structure's order.", "Without a U, the gap in r²SCAN+rVV10 of a compound with moments on an open d shell can be several times too narrow."], "caution": "Some of these results are doubtful; see the notes after them.", "structure": {"cell": {"a": 3.568, "b": 4.902, "c": 7.861}, "sites": [["Cr", "1a", 0, 0, 0], ["Cr", "1d", 0.5, 0.5, 0.2628], ["Se", "1b", 0, 0.5, 0.0426], ["S", "1c", 0.5, 0, 0.2061], ["Br", "1b", 0, 0.5, 0.4866], ["Br", "1c", 0.5, 0, 0.7748]], "relaxed_in": "r²SCAN+rVV10", "starting_structure": "a calculated one, made by putting other elements into a structure from the Materials Project or the Crystallography Open Database and relaxing it with the learned potential PET-OMat"}, "values": {"magnetic_order": "ferromagnetic", "kind_of_order_is_decided_in_this_method": false, "net_moment_μB_per_formula_unit": 6.0, "magnetisation_T": 0.51, "site_moments_μB": {"Cr1": 2.79, "Cr2": 2.9, "Se": -0.13, "S": -0.13}, "list_of_orders": [{"order": "parallel spins", "energy_meV_per_magnetic_atom": 0}, {"order": "spins opposed in none of the Cr1–Cr1 pairs at 3.57 Å, none of the Cr2–Cr2 pairs at 3.57 Å, none of the Cr1–Cr2 pairs at 3.67 Å, none of the Cr1–Cr1 pairs at 4.90 Å, none of the Cr2–Cr2 pairs at 4.90 Å and all of the Cr1–Cr2 pairs at 6.54 Å", "energy_meV_per_magnetic_atom": 0.3}, {"order": "spins opposed in none of the Cr1–Cr1 pairs at 3.57 Å, none of the Cr2–Cr2 pairs at 3.57 Å, 1/4 of the Cr1–Cr2 pairs at 3.67 Å, half of the Cr1–Cr1 pairs at 4.90 Å, half of the Cr2–Cr2 pairs at 4.90 Å and 3/4 of the Cr1–Cr2 pairs at 6.54 Å", "energy_meV_per_magnetic_atom": 22}, {"order": "spins opposed in none of the Cr1–Cr1 pairs at 3.57 Å, none of the Cr2–Cr2 pairs at 3.57 Å, half of the Cr1–Cr2 pairs at 3.67 Å, all of the Cr1–Cr1 pairs at 4.90 Å, all of the Cr2–Cr2 pairs at 4.90 Å and half of the Cr1–Cr2 pairs at 6.54 Å", "energy_meV_per_magnetic_atom": 40}]}, "ground_state": {"method": "r²SCAN+rVV10", "program": "dft", "energy_above_hull_meV_per_atom": 18}, "notes_on_the_results": {"notes": ["By their coarse meshes of k-points, the list's energies can be several meV off.", "The magnetic order is undecided, since the lowest states are too close to rank with confidence. One of them has opposed spins and no net moment, and the values are for another. The pairs that Se or S bridges at over 140° are Cr–Se–Cr at 4.90 Å (164°); and Cr–S–Cr at 4.90 Å (159°).", "This is the lowest state found from 15 collinear starts. The list's distances and energies, per Cr, are from rougher runs with fewer k-points, on the structure relaxed from parallel spins. With the full k-points, and relaxed only where that promised a gain, the best other state lies 0.3 meV per Cr higher. The gap depends on the order: in r²SCAN+rVV10 and on the same k-points, another state, with opposed spins and no net moment, has a gap that is 0.15 eV wider. The list leaves out further states, from +49 up."]}}